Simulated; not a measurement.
{"formula": "SrCaNp2O8", "space_group": "C2/m", "property": "Bader charges", "method": {"name": "r²SCAN+U (U = 1 eV on Np), with Bader's analysis of the density", "program": "our DFT code", "known_error": "In our tests on over 100 crystals, our DFT code's and VASP's mean charges of an element differed by 0.01 e in the median, and by about 0.3 e at most, in perchlorates, where our DFT code's match a calculation with all the electrons."}, "notes": ["A Bader charge is not an oxidation state: in a salt it's usually smaller, and in an alloy it also counts how the atoms share the space.", "Our own script averages the atoms' charges, and gives any maximum of the density on a bond between two like atoms of a non-metal or metalloid to those atoms.", "The values leave out spin–orbit coupling.", "The remaining notes are on the crystal's structure and ground state.", "The ground state's moments on neptunium are the spins alone, without the orbital moments that spin–orbit coupling brings. The real moments on neptunium, and their order, may be quite different, or they may vanish.", "An order of f orbitals can distort a crystal far more here than it really does.", "With spin–orbit coupling a gap in r²SCAN+U is usually too narrow, so it needn't be nearer the real one than the gap without.", "r²SCAN+U can choose the wrong magnetic order, or give one to a crystal that really has none."], "caution": "The crystal's structure or ground state is in some doubt; see the notes after the results.", "values": {"mean_charges_e": {"Sr": 1.64, "Ca": 1.63, "Np": 2.85, "O": -1.12}, "mean_basin_volumes_Å3": {"Sr": 15.9, "Ca": 11.6, "Np": 13.7, "O": 13.1}}, "structure": {"cell": {"a": 6.404, "b": 4.185, "c": 12.056, "beta": 99.01}, "sites": [["Sr", "2a", 0, 0, 0], ["Ca", "2d", 0, 0.5, 0.5], ["Np", "4i", 0.251, 0, 0.7424], ["O", "4i", 0.058, 0, 0.2169], ["O", "4i", 0.1828, 0, 0.5796], ["O", "4i", 0.3215, 0, 0.9062], ["O", "4i", 0.4384, 0, 0.2993]], "relaxed_in": "r²SCAN+U (U = 1 eV on Np)", "starting_structure": "a calculated one, made by putting other elements into a structure from the Materials Project or the Crystallography Open Database and relaxing it with the learned potential PET-OMat"}, "ground_state": {"method": "r²SCAN+U", "program": "our DFT code", "energy_above_hull_meV_per_atom": 48, "magnetic_order": "antiferromagnetic", "kind_of_order_is_decided_in_this_method": false}, "notes_on_the_results": {"notes": ["The remaining notes are on the crystal's structure and ground state.", "The crystal's relaxation began in space group R-3m with 12 atoms in the primitive cell, and didn't keep that symmetry.", "The magnetic order is undecided, since the lowest states are too close to rank with confidence."]}, "run_times": {"this_property": ["Our DFT code, r²SCAN+U single point with Bader charges (12 atoms, 300 k-points, spin-polarised): 34 s on 16 vCPUs (AMD EPYC)."]}}